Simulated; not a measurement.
{"formula": "TiNb6In2", "space_group": "C2/m", "property": "magnetic ground state among collinear orders", "method": {"name": "r²SCAN", "program": "dft", "known_error": "On metals with no moment on V to Ni or in an f shell in our tests, it told rightly whether a magnet has a net moment or is an antiferromagnet in 4 of 7, gave moments to 7 of 18 that have no magnetic order, and made weak magnets' moments several times too large. Its competing phases and elements may have used any of our builds. Put on one zero, their energies agreed within 0.13 meV per atom in nine of ten, but about one magnetic run in fifty ended in another state."}, "notes": ["The moments are spins alone, and a site's is that within a sphere whose radius is about 0.4 of its atom's shortest bond.", "A label such as Nb2 counts that element's sites, in the structure's order.", "r²SCAN can give a metal moments that are too large, or that the real one lacks, and can choose the wrong order."], "caution": "Some of these results are doubtful; see the notes after them.", "values": {"magnetic_order": "antiferromagnetic", "kind_of_order_is_decided_in_this_method": true, "net_moment_μB_per_formula_unit": 0.0, "site_moments_μB": {"Ti": [0.55, -0.55], "Nb2": [0.08, -0.08], "Nb3": [0.1, -0.1]}, "list_of_orders": [{"order": "the ground state's order (spins opposed in none of the Ti–Ti pairs at 4.80 Å, none at 5.55 Å and all at 7.21 Å)", "energy_meV_per_magnetic_atom": -13.0}, {"order": "spins opposed in none of the Ti–Ti pairs at 4.80 Å, all at 5.55 Å and all at 7.21 Å (0.4 μB on Ti)", "energy_meV_per_magnetic_atom": -3.7}, {"order": "parallel spins (0.2 μB on Ti)", "energy_meV_per_magnetic_atom": 0}, {"order": "spins opposed in all of the Ti–Ti pairs at 4.80 Å, all at 5.55 Å and half at 7.21 Å (0.3 μB on Ti)", "energy_meV_per_magnetic_atom": 0.2}]}, "structure": {"cell": {"a": 13.61, "b": 4.803, "c": 5.55, "beta": 111.9}, "sites": [["Ti", "2a", 0, 0, 0], ["Nb", "4i", 0.2309, 0, 0.1332], ["Nb", "4i", 0.3486, 0, 0.7049], ["Nb", "4i", 0.4446, 0, 0.2148], ["In", "4i", 0.119, 0, 0.5632]], "relaxed_in": "r²SCAN", "starting_structure": "a calculated one from the Alexandria database"}, "ground_state": {"method": "r²SCAN", "program": "dft", "energy_above_hull_meV_per_atom": 67}, "notes_on_the_results": {"notes": ["By their coarse meshes of k-points, the list's energies can be several meV off.", "Spins are parallel out to 5.55 Å, and opposed in all of the Ti–Ti pairs at 7.22 Å and in none at 7.34 Å. The spins form alternating (100) layers, 6.3 Å apart.", "This is the lowest state found from seven collinear starts. The list's distances and energies, per Ti, are from rougher runs with fewer k-points, on the structure relaxed from parallel spins. With the two compared states relaxed and with the full k-points, this state lies 13.2 meV per Ti below parallel spins. The list leaves out further states, from +1.3 up."]}}